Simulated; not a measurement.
{"formula": "C14H22O8P2S2", "space_group": "P-1", "property": "band gap under pressure", "method": {"name": "r²SCAN+rVV10, from cells of slightly less and more volume with the shape and atoms relaxed, at 0 K", "program": "dft", "known_error": "In our tests of r²SCAN on nine mostly stiff crystals without moments, the gap's dE/d ln V was on average 1.0 eV from the measured one and its dE/dP 7 meV per GPa, though a soft crystal's error per GPa can be many times that."}, "notes": ["Its molecules, chains or layers are only weakly bound to one another, so the modulus, and any slope per GPa, is rough.", "The remaining notes are on the crystal's structure and ground state.", "In a crystal of molecules, the gap in r²SCAN+rVV10 was typically 35 to 45% narrower than by G₀W₀ in our tests."], "caution": "Some of these results are doubtful; see the notes after them.", "structure": {"cell": {"a": 6.693, "b": 8.678, "c": 8.713, "alpha": 73.9, "beta": 72.38, "gamma": 76.18}, "sites": [["C", "2i", 0.0293, 0.0468, 0.0434], ["C", "2i", 0.107, 0.9293, 0.8005], ["C", "2i", 0.2182, 0.114, 0.9708], ["C", "2i", 0.2368, 0.6516, 0.171], ["C", "2i", 0.2919, -0.0054, 0.737], ["C", "2i", 0.3019, 0.4173, 0.4392], ["C", "2i", 0.3469, 0.0876, 0.8215], ["H", "2i", 0.0892, 0.6153, 0.1771], ["H", "2i", 0.2033, -0.0003, 0.4044], ["H", "2i", 0.1512, 0.38, 0.4554], ["H", "2i", 0.1783, 0.5683, 0.7894], ["H", "2i", 0.2124, 0.7289, 0.2571], ["H", "2i", 0.2616, 0.1886, 0.0324], ["H", "2i", 0.3074, 0.7119, 0.045], ["H", "2i", 0.2809, 0.5218, 0.4924], ["H", "2i", 0.3952, 0.9738, 0.6196], ["H", "2i", 0.4106, 0.3156, 0.4916], ["H", "2i", 0.4898, 0.1411, 0.7672], ["P", "2i", 0.0473, 0.8172, 0.6797], ["O", "2i", 0.0316, 0.64, 0.7803], ["O", "2i", 0.1863, 0.1157, 0.3352], ["O", "2i", 0.2101, 0.828, 0.5164], ["O", "2i", 0.3805, 0.4602, 0.7902], ["S", "2i", 0.4226, 0.4726, 0.2225]], "relaxed_in": "r²SCAN+rVV10", "starting_structure": "a measured one from the Crystallography Open Database"}, "values": {"gap_slope_with_pressure_meV_per_GPa": -90.1, "gap_slope_with_log_volume_eV": 1.17, "least_direct_gap_slope_with_log_volume_eV": 0.64, "hydrostatic_bulk_modulus_GPa": 13.0}, "ground_state": {"method": "r²SCAN+rVV10", "program": "dft", "energy_above_hull_meV_per_atom": 136, "band_gap_eV": 3.2, "magnetic_order": "none"}, "notes_on_the_results": {"notes": ["With 2% less and more volume (steps of 0.02 in ln V), and the shape and atoms relaxed, the pressure changes by +0.28 and −0.23 GPa, which is a bulk modulus of 13.0 GPa. Each 1% of volume changes a by 0.43%, b by 0.13% and c by 0.41%, and the angles too.", "The r²SCAN+rVV10 gap changes by −25 meV when squeezed and by +22 meV when stretched, so dE/d ln V is 1.17 eV and dE/dP is −90.1 meV per GPa.", "The least direct gap changes by −13 meV when squeezed and by +13 meV when stretched, so its dE/d ln V is 0.64 eV and its dE/dP is −49.3 meV per GPa.", "A slope of under 1 eV in the volume is within the method's error, so even its sign is unsure.", "The remaining notes are on the crystal's structure and ground state.", "Its volume ends 6% smaller than in the measured structure from which it began. The calculation leaves out thermal and zero-point expansion."]}, "run_times": {"this_property": ["r²SCAN+rVV10 relaxation in a fixed cell, 11 runs (48 atoms, 96 k-points): from 19 s (1 step) to 75 s (5 steps) on 16 vCPUs, summing to 9.2 min.", "r²SCAN+rVV10 single point with band energies, 3 runs (48 atoms, 24 k-points): from 9 s (bands at 44 k-points) to 10 s (bands at 45 k-points) on 16 vCPUs (AMD EPYC), summing to 29 s.", "Together these used 2.6 vCPU-hours."]}}